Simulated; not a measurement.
{"formula": "BaZrO3", "space_group": "Pm-3m", "property": "the elastic constants, and the bulk, shear and Young's moduli, in a hybrid", "method": {"name": "small strains in a hybrid, starting from the crystal as relaxed in HSEsol", "program": "dft", "run_in": "HSEsol", "as_run": ["The DFT code strained the relaxed crystal in HSEsol. Its stresses are corrected for a coarse k-mesh by runs of r²SCAN."], "in_general": "The crystal is strained slightly along each independent direction, in the hybrid that relaxed it and its own magnetic order. Each cell's atoms are relaxed on a coarse k-mesh, and r²SCAN's change of stress on a fine one corrects for that, except in a magnetic or correlated insulator, or where a strain nearly closes r²SCAN's gap. The moduli are Hill's means at 0 K. The DFT code relaxes the crystal and each strained cell's atoms, and gives the stresses. Our own scripts combine them and fit the constants."}, "notes": ["The DFT code strained the relaxed crystal in HSEsol. Its stresses are corrected for a coarse k-mesh by runs of r²SCAN."], "values": {"bulk_modulus_in_GPa": 175, "shear_modulus_in_GPa": 107, "Young's_modulus_in_GPa": 266}, "structure": {"cell": {"a": 4.162}, "sites": [["Ba", "1a", 0, 0, 0], ["Zr", "1b", 0.5, 0.5, 0.5], ["O", "3c", 0, 0.5, 0.5]], "relaxed_in": "HSEsol", "starting_structure": "a measured one from the Crystallography Open Database"}, "notes_on_the_results": {"notes": ["Elastic constants in GPa (atoms relaxed under strains of about 1%): C₁₁ = 346, C₁₂ = 90.3, C₄₄ = 94.5.", "A polycrystal, by Hill's mean: bulk modulus 175 GPa, shear modulus 107 GPa, Young's modulus 266 GPa, Poisson's ratio 0.25.", "Held at the hybrid's lattice and not its own, and with its atoms relaxed, r²SCAN gives a bulk modulus of 187 GPa and a shear modulus of 108 GPa."]}, "run_times": {"this_calculation": ["r²SCAN relaxation in a fixed cell for the elastic constants, 3 runs (5 atoms, 256 k-points, 1 step): 8 to 15 s each on 4 vCPUs (AMD EPYC), summing to 36 s.", "HSEsol relaxation in a fixed cell for the elastic constants, 2 runs (5 atoms, 54 k-points, 1 step): 7 to 15 s each on 16 vCPUs.", "r²SCAN single point for the elastic constants, 4 runs (5 atoms): from 5 s (54 k-points) to 8 s (256 k-points) on 4 vCPUs (AMD EPYC), summing to 26 s.", "Together these used 10 vCPU-minutes."]}}